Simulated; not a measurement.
{"formula": "La4O3Br4", "space_group": "Pmm2", "property": "refractive index and optical absorption", "method": {"name": "r²SCAN by independent particles, moved to HSE06's gap, without excitons, local fields, phonons or spin–orbit coupling", "program": "dft", "known_error": "In our tests on 54 crystals with direct gaps over 1.2 eV, it missed the refractive index measured below the gap by 3% on average, while Abbe numbers were about a quarter too high, and absorption near the edge was often only half the measured."}, "notes": ["r²SCAN misplaces the f levels of La, so the transitions from or to them are unreliable.", "The onsets share the error of HSE06's gap. In our tests on 150 semiconductors to which it gave 1 to 4 eV, HSE06 missed the measured gap by 0.3 eV on average, and was up to about 1 eV too narrow in ionic ones.", "Coordinates of k are in the reciprocal axes of the conventional cell."], "structure": {"cell": {"a": 4.13, "b": 8.29, "c": 7.534}, "sites": [["La", "1a", 0, 0, 0], ["La", "1b", 0, 0.5, 0.0093], ["La", "2h", 0.5, 0.2457, 0.6776], ["O", "1c", 0.5, 0, 0.8408], ["O", "2g", 0, 0.2539, 0.8414], ["Br", "1a", 0, 0, 0.4781], ["Br", "1b", 0, 0.5, 0.4938], ["Br", "2h", 0.5, 0.2523, 0.198]], "relaxed_in": "r²SCAN", "starting_structure": "a calculated one from the Open Quantum Materials Database"}, "values": {"refractive_index_at_long_wavelengths": 2.41, "electronic_permittivity": 5.82, "refractive_index_at_589_nm": 1.79, "refractive_index_at_589_nm_by_polarisation": {"along a": 2.26, "along b": 1.47, "along c": 1.62}, "birefringence_at_long_wavelengths": 0.113, "birefringence_at_589_nm": 0.789, "abbe_number": null, "onset_of_direct_absorption_at_1_per_μm_eV": 1.65, "onset_above_band_gap_eV": 0.43, "onset_of_direct_absorption_at_10_per_μm_eV": 1.76, "direct_absorption_at_589_nm_per_μm": 32, "efficiency_of_an_ideal_solar_cell_0.5_μm_thick_by_direct_absorption_percent": 20.1}, "ground_state": {"method": "r²SCAN", "program": "dft", "energy_above_hull_meV_per_atom": 4, "magnetic_order": "none"}, "notes_on_the_results": {"notes": ["Every transition is moved up by 0.48 eV, which makes the least direct gap 1.64 eV, as in HSE06. The band gap in HSE06 is 1.22 eV, and without phonons nothing is absorbed between the two.", "The transition across r²SCAN's least direct gap, at the zone-boundary point k = (0, 0.5, 0), is weak: its Kane energy 2|p|²/m is 0.12 eV, as a mean over polarisations (0.00 along a, 0.00 along b and 0.35 along c). The first transition at that point whose mean Kane energy is 1 eV or more lies 1.65 eV higher.", "Some polarisation reaches 1 per μm at 1.64 eV, and at 1.73 eV all of them do, a spread of 0.09 eV. By axis, it is first reached at 1.73 eV along a, 1.71 eV along b and 1.64 eV along c.", "Up to 9 eV, the mean ε₂, smoothed by 0.1 eV, has peaks of 7.4 at 2.0 eV, 1.9 at 3.6 eV, 1.9 at 4.8 eV and 6.6 at 6.4 eV.", "Light of 589 nm lies above the direct gap, so the index there is the real part of a complex one, which we haven't tested and which can change fast with the wavelength. The mean index doesn't rise from 656 nm to 486, where it is 3.24 and 1.93, so it has no Abbe number.", "Sunlight (AM1.5G) offers 39.2 mA/cm² above the band gap of 1.22 eV, of which a film 500 nm thick on a mirror, with no reflection at its front, absorbs 24.1 by direct transitions. With only the radiative loss of a perfect absorber with that gap, a film's efficiency would be 20.1%. With so indirect a gap a real film also absorbs with a phonon's help, as silicon does, and could be far more efficient.", "The remaining notes are on the crystal's structure and ground state.", "At its size, the gap in r²SCAN is typically 20 to 40% too narrow, by our tests, and can be under half the real one."]}, "run_times": {"this_property": ["HSE06 single point with band energies (11 atoms, 72 k-points, bands at 7 k-points): 76 s on 16 vCPUs (Intel Xeon).", "r²SCAN single point with independent-particle optics (11 atoms, 144 k-points, 72-point k-mesh for the optics, 142 bands, k·p interpolation between the k-points): 84 s on 4 vCPUs (Intel Xeon).", "r²SCAN single point with independent-particle optics (11 atoms, 144 k-points, 1 k-point for the optics, 65 empty bands): 52 s on 4 vCPUs (Intel Xeon).", "Together these used 29 vCPU-minutes."]}}